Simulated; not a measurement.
{"formula": "CaCo3V4O12", "space_group": "P1", "property": "relaxed structure and formation energy", "method": {"name": "r²SCAN+U (U = 2.3 eV on Co and 1 eV on V)", "program": "dft", "known_error": "On oxides and halides with a U in our tests, it missed measured formation enthalpies by 0.03 eV per atom and volumes by 1% on average. Its competing phases and elements may have used any of our builds. Put on one zero, their energies agreed within 0.13 meV per atom in nine of ten, but about one magnetic run in fifty ended in another state."}, "notes": ["A learned potential took the relaxation's first steps, and DFT finished it. No distortion of lower symmetry was looked for, except any that an order of spins or orbitals brings, so the crystal may be unstable against one.", "The hull is built from a list of measured and predicted phases of these elements, in the same method. Most of those were relaxed by a learned potential and then loosely by DFT, which in a few left the potential's cell as it was.", "The energies of the metals with a U, and of O₂, F₂ and Cl₂, each have a shift that is fitted to measured formation enthalpies.", "A label such as Co1 counts that element's sites, in the structure's order.", "The formation energy is relative to fcc Ca, Co's fitted energy, V's fitted energy and O₂'s fitted energy.", "Its gap is called direct or indirect in the zone of the magnetic cell, which is twice as large as the crystal's primitive cell and folds its bands.", "In our tests on oxides, the gap in r²SCAN with a U missed measured ones by 0.5 eV on average, and was about as often too wide as too narrow.", "r²SCAN+U can choose the wrong magnetic order, or give one to a crystal that really has none.", "With a U, an order of the d orbitals can distort a crystal far more than it really does."], "caution": "Some of these results are doubtful; see the notes after them.", "values": {"formation_energy_eV_per_atom": -2.206, "energy_above_hull_meV_per_atom": 57, "band_gap_eV": 0.81, "gap_is_direct": false, "least_direct_gap_eV": 0.9, "density_g_per_cm3": 5.11, "volume_Å3_per_atom": 9.95, "magnetic_order": "antiferromagnetic", "kind_of_order_is_decided_in_this_method": false, "net_moment_μB_per_formula_unit": 0.0, "dimensions_of_bonding": 3, "is_polar": true, "nearest_neighbours_Å": {"V–O": 1.79, "Co–O": 1.98, "Ca–O": 2.51}, "neighbours": {"Ca": "12 O at 2.51 to 2.69 Å [CaO₁₂ icosahedron]", "Co1 and Co2": "6 O (4 at 2.01 to 2.07 and 2 at 2.35 to 2.42 Å) [CoO₆ trigonal prism]", "Co3": "8 O (4 at 1.98 to 2.03 and 4 at 2.73 to 2.77 Å) [CoO₄ square, angles 86 to 97°; 3 more O at 3.13 to 3.21 Å]", "V1, V2, V3 and V4": "6 O at 1.79 to 2.05 Å [VO₆ octahedron, uneven bonds, angles 85 to 97°]", "O1": "2 V at 1.81 and 2.05 Å, 2 Co at 2.07 and 2.74 Å and 1 Ca at 2.60 Å", "O2, O3, O4 and O8": "2 V at 1.91 to 1.99 Å, 2 Co (1 at 1.99 to 2.05 and 1 at 2.35 to 2.42 Å) and 1 Ca at 2.65 to 2.69 Å", "O5, O10 and O11": "2 V at 1.83 to 1.99 Å, 1 Co at 1.98 to 2.05 Å and 1 Ca at 2.51 to 2.59 Å", "O6, O7 and O12": "2 V at 1.91 to 1.96 Å, 2 Co (1 at 2.01 to 2.05 and 1 at 2.73 to 2.77 Å) and 1 Ca at 2.54 to 2.59 Å", "O9": "2 V at 1.79 and 2.04 Å, 1 Co at 2.07 Å and 1 Ca at 2.58 Å"}, "shortest_distances_of_other_pairs_Å": {"Co–V": 3.02, "Ca–V": 3.16, "Co–Co": 3.32, "V–V": 3.57, "Ca–Co": 3.63}, "lowest_mixture_of_other_formulas": [{"formula": "CoV2O4", "space_group": "C2/m", "share_of_atoms": 0.306, "formation_energy_eV_per_atom": -2.209, "structure_is_from": "the Materials Project"}, {"formula": "Ca2V2O7", "space_group": "P-1", "share_of_atoms": 0.275, "formation_energy_eV_per_atom": -2.925, "structure_is_from": "the Materials Project"}, {"formula": "Co3V2O8", "space_group": "Cmce", "share_of_atoms": 0.244, "formation_energy_eV_per_atom": -1.917, "structure_is_from": "the Materials Project"}, {"formula": "Co2VO4", "space_group": "Imma", "share_of_atoms": 0.175, "formation_energy_eV_per_atom": -1.803, "structure_is_by_analogy": true}], "energy_above_that_mixture_meV_per_atom": 57}, "structure": {"cell": {"a": 6.353, "b": 6.369, "c": 6.372, "alpha": 109.49, "beta": 109.49, "gamma": 109.25}, "sites": [["Ca", "1a", 0, 0, 0], ["Co", "1a", 0.4522, 0.5022, 0.9561], ["Co", "1a", 0.4961, 0.9592, 0.4531], ["Co", "1a", 0.9979, 0.4905, 0.4939], ["V", "1a", 0.4949, 0.0033, 0.9861], ["V", "1a", 0.5013, 0.4999, 0.491], ["V", "1a", 0.9801, 0.4861, 0.9834], ["V", "1a", 0.9968, 0.9899, 0.4912], ["O", "1a", 0.1049, 0.8163, 0.3046], ["O", "1a", 0.1885, 0.6851, 0.8757], ["O", "1a", 0.2047, 0.3054, 0.4995], ["O", "1a", 0.295, 0.4993, 0.1893], ["O", "1a", 0.297, 0.1155, 0.8239], ["O", "1a", 0.4763, 0.1795, 0.2919], ["O", "1a", 0.5165, 0.8148, 0.6978], ["O", "1a", 0.6909, 0.8859, 0.1879], ["O", "1a", 0.7114, 0.5189, 0.8253], ["O", "1a", 0.8069, 0.6908, 0.5175], ["O", "1a", 0.8219, 0.2909, 0.1147], ["O", "1a", 0.8874, 0.1764, 0.6919]], "relaxed_in": "r²SCAN+U (U = 2.3 eV on Co and 1 eV on V)", "before_relaxation": {"source": "a measured one from the Crystallography Open Database", "space_group": "Im-3", "cell": {"a": 7.343}, "sites": [["Ca", "2a", 0, 0, 0], ["Co", "6b", 0, 0.5, 0.5], ["V", "8c", 0.25, 0.25, 0.25], ["O", "24g", 0, 0.1885, 0.299]]}}, "measured": ["The calculation began from the structure of COD 4336389 (Inorganic Chemistry, 2013, doi:10.1021/ic400649h)."], "notes_on_the_results": {"notes": ["The crystal's relaxation began in space group Im-3 with 20 atoms in the primitive cell, and didn't keep that symmetry.", "Through its 12 O, Ca shares faces with 8 V, edges with 6 Co, and corners with 8 Co. Through its 6 O, Co1 shares edges with 2 Ca, 2 Co and 4 V, and corners with 2 Ca and 4 V. Through its 6 O, Co2 shares edges with 2 Ca, 3 Co and 4 V, and corners with 2 Ca and 4 V. Through its 8 O, Co3 shares edges with 2 Ca, 3 Co and 8 V, and corners with 4 Ca. Through its 6 O, each V shares faces with 2 Ca, edges with 4 Co, and corners with 2 Co and 6 V (V–O–V 137 to 148°).", "Another structure of this formula, one from the Materials Project in space group R-3, lies 2 meV per atom above the crystal, which counts as a tie, and has nearly the same volume.", "The magnetic order is undecided, since the lowest states are too close to rank with confidence.", "The pattern of the opposed spins is in doubt, since the order that was lowest in rougher runs seems to lack a change of structure by which the ground state gained. The gap depends on the order: in r²SCAN+U and on the same k-points, another state, with a net moment of 7.0 μB per formula unit, has a gap that is 0.25 eV narrower.", "Occupations of the d shells' natural orbitals, out of 1 for each spin, with U = 2.3 eV on Co and 1 eV on V: Co1, majority 1.00 × 2, 0.99 × 2, 0.98 and minority 0.99 × 2, 0.16, 0.07, 0.06; Co2, majority 1.00 × 3, 0.99, 0.98 and minority 0.99 × 2, 0.17, 0.07, 0.05; Co3, majority 1.00 × 3, 0.99, 0.97 and minority 0.99, 0.98, 0.20, 0.06, 0.03; V3, majority 0.95, 0.35, 0.30, 0.27, 0.25 and minority 0.31, 0.27, 0.20, 0.17, 0.12. Other sites are left out.", "The electrons with a U may settle in several states, and this is the lowest that a search found in this cell. The orbitals with a U have less symmetry than the starting structure, and the atoms were free to follow."]}, "run_times": {"relaxation_and_ground_state": ["The learned potential PET-OMat, first guess at the structure, which DFT may not use (20 atoms): 10 s on 4 vCPUs (Intel Xeon).", "r²SCAN+U single point (20 atoms, 4×4×4 k-mesh, spin-polarised): 22 s on 4 vCPUs (AMD EPYC).", "r²SCAN+U search for the lowest filling of the orbitals, 4 runs (spin-polarised, light settings): from 3.3 min (40 atoms, 8 k-points) to 15 min (20 atoms, 18 k-points) on 4 vCPUs (AMD EPYC), summing to 35 min.", "r²SCAN+U single point, 3 runs (20 atoms, 4×4×4 k-mesh, spin-polarised): 37 to 45 s each on 4 vCPUs (AMD EPYC), summing to 2.0 min.", "r²SCAN+U single point, 99 runs: from 9 s (20 atoms, 96 k-points, light settings) to 4.0 min (40 atoms, 108 k-points, spin-polarised) on 16 vCPUs, summing to 85 min.", "r²SCAN+U relaxation, 14 runs (spin-polarised): from 51 s (20 atoms, 96 k-points, 8 steps) to 8.4 min (40 atoms, 48 k-points, 15 steps) on 16 vCPUs, summing to 45 min.", "r²SCAN+U single point with band energies, 3 runs (40 atoms, 108 k-points, spin-polarised): from 2.0 min (bands at 15 k-points) to 5.9 min (bands at 193 k-points) on 16 vCPUs (AMD EPYC), summing to 10 min.", "Together these used 40 vCPU-hours."]}}